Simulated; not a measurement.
{"series": "The ions of TaFₙCl, in the gas", "what_changes": "the number of F ligands, n", "about": "These values are gathered from the members' own records, and the series may have further members that aren't given here. A pair of members is compared in the methods that have both. The methods disagree on it if two put it in opposite orders, each by more than any stated margin, and it's otherwise too close to tell if one is within that margin. Signs are counted likewise. A percentage is null where the mean size is within the margin. Agreement between methods doesn't show that they're right.", "quantities": [{"quantity": "the vertical ionisation energy, in eV", "methods_and_checks": ["Single points in PySCF, in a triple-zeta basis with diffuse functions (quadruple zeta for CCSD(T)), on ωB97X-D3(BJ) structures, with a shared spin–orbit shift and, unless the value is vertical, zero-point energy. A member may never have been made. The check that follows covers only the members that are marked as within it. On 24 measured vertical ionisation energies of transition metals' compounds (d⁰ and d¹⁰ halides and oxides, metallocenes and two carbonyls), ωB97M-V is off by a mean of 0.22 eV (2.3%), which passes the limit of 5% that was set beforehand, as do its trends."], "members": [{"member": "TaCl", "note": "The methods disagree on the spin of TaCl: the quintet is lower in PBE0-D3(BJ) and r²SCAN-D4, by up to 0.22 eV. The relaxed TaCl is taken as the triplet in every method. The spin–orbit shift, which is only rough for a transition metal's ions, is 0.34 eV for this value. Its own record has more doubts.", "ωB97M-V": 7.68, "PBE0-D3(BJ)": 7.36, "r²SCAN-D4": 7.24, "B2GP-PLYP-D3(BJ)": 7.49, "CCSD(T)": 7.63}, {"member": "TaFCl", "note": "The doublet of TaFCl lies too close to its quartet to be sure of its spin.", "ωB97M-V": 8.28, "PBE0-D3(BJ)": 8.37, "r²SCAN-D4": 8.31, "B2GP-PLYP-D3(BJ)": 8.22, "CCSD(T)": 8.29}, {"member": "TaF3Cl", "ωB97M-V": 8.74, "PBE0-D3(BJ)": 8.69, "r²SCAN-D4": 8.58, "B2GP-PLYP-D3(BJ)": 8.59, "CCSD(T)": 8.62}, {"member": "TaF4Cl", "ωB97M-V": 13.01, "PBE0-D3(BJ)": 12.87, "r²SCAN-D4": 12.66, "B2GP-PLYP-D3(BJ)": 12.98, "CCSD(T)": 13.05}], "agreement": {"margin": 0.05, "all methods": {"on_each_member's_sign": {"agree": 4, "disagree": 0}, "on_each_pair's_order": {"agree": 6, "disagree": 0}}, "PBE0-D3(BJ) against ωB97M-V": {"on_each_member's_sign": {"agree": 4, "disagree": 0}, "on_each_pair's_order": {"agree": 6, "disagree": 0}, "mean_difference": -0.105, "mean_absolute_difference_as_percent_of_the_mean_size": 1.6, "mean_absolute_difference_in_changes_between_members_as_percent_of_their_mean_size": 8.0}, "r²SCAN-D4 against ωB97M-V": {"on_each_member's_sign": {"agree": 4, "disagree": 0}, "on_each_pair's_order": {"agree": 6, "disagree": 0}, "mean_difference": -0.23, "mean_absolute_difference_as_percent_of_the_mean_size": 2.6, "mean_absolute_difference_in_changes_between_members_as_percent_of_their_mean_size": 9.7}, "B2GP-PLYP-D3(BJ) against ωB97M-V": {"on_each_member's_sign": {"agree": 4, "disagree": 0}, "on_each_pair's_order": {"agree": 6, "disagree": 0}, "mean_difference": -0.107, "mean_absolute_difference_as_percent_of_the_mean_size": 1.1, "mean_absolute_difference_in_changes_between_members_as_percent_of_their_mean_size": 3.5}, "CCSD(T) against ωB97M-V": {"on_each_member's_sign": {"agree": 4, "disagree": 0}, "on_each_pair's_order": {"agree": 6, "disagree": 0}, "mean_difference": -0.03, "mean_absolute_difference_as_percent_of_the_mean_size": 0.6, "mean_absolute_difference_in_changes_between_members_as_percent_of_their_mean_size": 3.3}}}, {"quantity": "the adiabatic ionisation energy, in eV", "methods_and_checks": ["Single points in PySCF, in a triple-zeta basis with diffuse functions (quadruple zeta for CCSD(T)), on ωB97X-D3(BJ) structures, with a shared spin–orbit shift and, unless the value is vertical, zero-point energy. A member may never have been made. Each ion has the lowest form that any start reached. Other isomers weren't searched for, and may lie lower. The check that follows covers only the members that are marked as within it. On 23 measured adiabatic ionisation energies of transition metals' compounds (small oxides, carbonyls, Cp compounds and three monofluorides), ωB97M-V is off by a mean of 0.22 eV (2.9%), which passes the limit of 5% that was set beforehand, as do its trends."], "members": [{"member": "TaCl", "note": "The methods disagree on the spin of TaCl: the quintet is lower in PBE0-D3(BJ) and r²SCAN-D4, by up to 0.22 eV. The relaxed TaCl is taken as the triplet in every method. The spin–orbit shift, which is only rough for a transition metal's ions, is 0.35 eV for this value. Its own record has more doubts.", "ωB97M-V": 7.61, "PBE0-D3(BJ)": 7.27, "r²SCAN-D4": 7.16, "B2GP-PLYP-D3(BJ)": 7.42, "CCSD(T)": 7.55}, {"member": "TaFCl", "note": "The doublet of TaFCl lies too close to its quartet to be sure of its spin.", "ωB97M-V": 7.85, "PBE0-D3(BJ)": 7.92, "r²SCAN-D4": 7.85, "B2GP-PLYP-D3(BJ)": 7.87, "CCSD(T)": 7.96}, {"member": "TaF3Cl", "ωB97M-V": 7.54, "PBE0-D3(BJ)": 7.47, "r²SCAN-D4": 7.4, "B2GP-PLYP-D3(BJ)": 7.44, "CCSD(T)": 7.49}, {"member": "TaF4Cl", "ωB97M-V": 11.31, "PBE0-D3(BJ)": 11.29, "r²SCAN-D4": 11.31, "B2GP-PLYP-D3(BJ)": 11.29, "CCSD(T)": 11.33}], "agreement": {"margin": 0.05, "all methods": {"on_each_member's_sign": {"agree": 4, "disagree": 0}, "on_each_pair's_order": {"agree": 5, "disagree": 1}}, "PBE0-D3(BJ) against ωB97M-V": {"on_each_member's_sign": {"agree": 4, "disagree": 0}, "on_each_pair's_order": {"agree": 5, "disagree": 1}, "mean_difference": -0.09, "mean_absolute_difference_as_percent_of_the_mean_size": 1.5, "mean_absolute_difference_in_changes_between_members_as_percent_of_their_mean_size": 11.1}, "r²SCAN-D4 against ωB97M-V": {"on_each_member's_sign": {"agree": 4, "disagree": 0}, "on_each_pair's_order": {"agree": 5, "disagree": 1}, "mean_difference": -0.147, "mean_absolute_difference_as_percent_of_the_mean_size": 1.7, "mean_absolute_difference_in_changes_between_members_as_percent_of_their_mean_size": 12.9}, "B2GP-PLYP-D3(BJ) against ωB97M-V": {"on_each_member's_sign": {"agree": 4, "disagree": 0}, "on_each_pair's_order": {"agree": 5, "disagree": 0, "too_close_to_tell": 1}, "mean_difference": -0.0725, "mean_absolute_difference_as_percent_of_the_mean_size": 1.0, "mean_absolute_difference_in_changes_between_members_as_percent_of_their_mean_size": 6.1}, "CCSD(T) against ωB97M-V": {"on_each_member's_sign": {"agree": 4, "disagree": 0}, "on_each_pair's_order": {"agree": 6, "disagree": 0}, "mean_difference": 0.005, "mean_absolute_difference_as_percent_of_the_mean_size": 0.7, "mean_absolute_difference_in_changes_between_members_as_percent_of_their_mean_size": 5.0}}}, {"quantity": "the adiabatic electron affinity, in eV", "methods_and_checks": ["Single points in PySCF, in a triple-zeta basis with diffuse functions (quadruple zeta for CCSD(T)), on ωB97X-D3(BJ) structures, with a shared spin–orbit shift and, unless the value is vertical, zero-point energy. A member may never have been made. Each ion has the lowest form that any start reached. Other isomers weren't searched for, and may lie lower. The check that follows covers only the members that are marked as within it. On 36 measured adiabatic electron affinities of transition metals' compounds (mostly oxides and carbonyls, with only two halides), ωB97M-V is off by a mean of 0.20 eV (9.8%), which passes the limit of 12% that was set beforehand, as do its trends."], "members": [{"member": "TaCl", "note": "The methods disagree on the spin of TaCl: the quintet is lower in PBE0-D3(BJ) and r²SCAN-D4, by up to 0.22 eV. The relaxed TaCl is taken as the triplet in every method. In the reference determinant of B2GP-PLYP-D3(BJ), TaCl is a mixture of spins (⟨S²⟩ is 2.36, against 2.00 for a pure triplet), which makes B2GP-PLYP-D3(BJ) less sure.", "ωB97M-V": 1.12, "PBE0-D3(BJ)": 1.23, "r²SCAN-D4": 1.26, "B2GP-PLYP-D3(BJ)": 1.16, "CCSD(T)": 1.15}, {"member": "TaFCl", "note": "The methods disagree on the spin of TaFCl⁻: the singlet is lower in r²SCAN-D4, by up to 0.11 eV. The relaxed TaFCl⁻ is taken as the triplet in every method. The doublet of TaFCl lies too close to its quartet to be sure of its spin.", "ωB97M-V": 1.6, "PBE0-D3(BJ)": 1.27, "r²SCAN-D4": 1.13, "B2GP-PLYP-D3(BJ)": 1.47, "CCSD(T)": 1.54}, {"member": "TaF3Cl", "ωB97M-V": 2.0, "PBE0-D3(BJ)": 1.76, "r²SCAN-D4": 1.69, "B2GP-PLYP-D3(BJ)": 1.96, "CCSD(T)": 2.09}, {"member": "TaF4Cl", "ωB97M-V": 1.57, "PBE0-D3(BJ)": 1.4, "r²SCAN-D4": 1.21, "B2GP-PLYP-D3(BJ)": 1.42, "CCSD(T)": 1.5}], "agreement": {"margin": 0.05, "all methods": {"on_each_member's_sign": {"agree": 4, "disagree": 0}, "on_each_pair's_order": {"agree": 3, "disagree": 1, "too_close_to_tell": 2}}, "PBE0-D3(BJ) against ωB97M-V": {"on_each_member's_sign": {"agree": 4, "disagree": 0}, "on_each_pair's_order": {"agree": 4, "disagree": 0, "too_close_to_tell": 2}, "mean_difference": -0.158, "mean_absolute_difference_as_percent_of_the_mean_size": 13.5, "mean_absolute_difference_in_changes_between_members_as_percent_of_their_mean_size": 52.1}, "r²SCAN-D4 against ωB97M-V": {"on_each_member's_sign": {"agree": 4, "disagree": 0}, "on_each_pair's_order": {"agree": 3, "disagree": 1, "too_close_to_tell": 2}, "mean_difference": -0.25, "mean_absolute_difference_as_percent_of_the_mean_size": 20.3, "mean_absolute_difference_in_changes_between_members_as_percent_of_their_mean_size": 70.4}, "B2GP-PLYP-D3(BJ) against ωB97M-V": {"on_each_member's_sign": {"agree": 4, "disagree": 0}, "on_each_pair's_order": {"agree": 5, "disagree": 0, "too_close_to_tell": 1}, "mean_difference": -0.07, "mean_absolute_difference_as_percent_of_the_mean_size": 5.7, "mean_absolute_difference_in_changes_between_members_as_percent_of_their_mean_size": 24.7}, "CCSD(T) against ωB97M-V": {"on_each_member's_sign": {"agree": 4, "disagree": 0}, "on_each_pair's_order": {"agree": 5, "disagree": 0, "too_close_to_tell": 1}, "mean_difference": -0.0025, "mean_absolute_difference_as_percent_of_the_mean_size": 4.0, "mean_absolute_difference_in_changes_between_members_as_percent_of_their_mean_size": 21.3}}}, {"quantity": "the peak of the total cross section for ionisation by electrons, in Å²", "methods_and_checks": ["The binary-encounter-Bethe (BEB) model, on PySCF's Hartree–Fock orbitals with its threshold moved to DFT's ionisation energy, or on G₀W₀'s levels from ωB97X-D3(BJ). Both have core potentials beyond Ne. On 1 measured peak cross section of a transition metal's compound, BEB on Hartree–Fock's levels is off by 0.30 Å² (2.0%), but that is too few to judge."], "members": [{"member": "TaCl", "note": "The methods disagree on the spin of TaCl: the quintet is lower in PBE0-D3(BJ) and r²SCAN-D4, by up to 0.22 eV. The relaxed TaCl is taken as the triplet in every method. In the reference determinant of B2GP-PLYP-D3(BJ), TaCl is a mixture of spins (⟨S²⟩ is 2.36, against 2.00 for a pure triplet), which makes B2GP-PLYP-D3(BJ) less sure.", "BEB on Hartree–Fock's levels": 8.63, "BEB on G₀W₀'s levels": 10.4}, {"member": "TaFCl", "note": "The doublet of TaFCl lies too close to its quartet to be sure of its spin.", "BEB on Hartree–Fock's levels": 9.06, "BEB on G₀W₀'s levels": 9.98}, {"member": "TaF3Cl", "BEB on Hartree–Fock's levels": 9.08, "BEB on G₀W₀'s levels": 10.8}, {"member": "TaF4Cl", "BEB on Hartree–Fock's levels": 9.33, "BEB on G₀W₀'s levels": 11.2}], "agreement": {"BEB on G₀W₀'s levels against BEB on Hartree–Fock's levels": {"on_each_member's_sign": {"agree": 4, "disagree": 0}, "on_each_pair's_order": {"agree": 5, "disagree": 1}, "mean_difference": 1.57, "mean_absolute_difference_as_percent_of_the_mean_size": 17.4, "mean_absolute_difference_in_changes_between_members_as_percent_of_their_mean_size": 136.8}}}, {"quantity": "the mean static electronic polarisability, in Å³", "methods_and_checks": ["ωB97M-V without its VV10 term, in PySCF, with all electrons in x2c-TZVPPall and diffuse functions. The polarisability is the electronic part alone, from the dipole in small static fields. The check that follows covers only the members that are marked as within it. On 16 measured polarisabilities (of hydrides, halides, three metallocenes and OsO4), ωB97M-V is off by a mean of 0.31 Å³ (3.6%), which passes the limit of 6% that was set beforehand, as do its trends."], "members": [{"member": "TaCl", "note": "The methods disagree on the spin of TaCl: the quintet is lower in PBE0-D3(BJ) and r²SCAN-D4, by up to 0.22 eV. The relaxed TaCl is taken as the triplet in every method. In the reference determinant of B2GP-PLYP-D3(BJ), TaCl is a mixture of spins (⟨S²⟩ is 2.36, against 2.00 for a pure triplet), which makes B2GP-PLYP-D3(BJ) less sure.", "ωB97M-V": 13.2}, {"member": "TaFCl", "note": "The doublet of TaFCl lies too close to its quartet to be sure of its spin.", "ωB97M-V": 9.27}, {"member": "TaF3Cl", "ωB97M-V": 8.06}, {"member": "TaF4Cl", "ωB97M-V": 8.0}]}]}